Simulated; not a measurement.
{"series": "HfO2 with 1 X on cation sites, 1 anion vacancy and 2 uncompensated anion vacancies, in a cell of 32 formula units, stress-free", "what_changes": "the element X", "about": "These values are gathered from the members' own records, and the series may have further members that aren't given here. A pair of members is compared in the methods that have both. The methods disagree on it if two put it in opposite orders, each by more than any stated margin, and it's otherwise too close to tell if one is within that margin. Signs are counted likewise. A percentage is null where the mean size is within the margin. Agreement between methods doesn't show that they're right.", "quantities": [{"quantity": "the monoclinic (P2₁/c) phase's energy over the polar phase's, in meV per formula unit"}, {"quantity": "the tetragonal (P4₂/nmc) phase's energy over the polar phase's, in meV per formula unit"}, {"quantity": "the polar phase's gap, in eV", "methods_and_checks": ["DFT, from structures that the learned potential PET-MAD proposed. Each semilocal functional has its own relaxations, and any other method is a single point on those of r²SCAN+rVV10. The gap counts a defect's level. The nearest checks against measurements follow. The HSE06 gap, against a film of Hf0.5Zr0.5O2: 6% too high on 1 value (mark 10%). This met our marks."], "agreement": {"margin": 0.03, "all methods": {"on_each_pair's_order": {"agree": 2, "disagree": 0, "too_close_to_tell": 1}}}}, {"quantity": "the barrier to uniform reversal by the tetragonal structure, in meV per formula unit"}, {"quantity": "the barrier to uniform reversal across the cation planes, in meV per formula unit"}, {"quantity": "the barrier on the lowest free path found, in meV per formula unit"}, {"quantity": "the polarisation that reverses by the tetragonal structure, in μC/cm²", "methods_and_checks": ["DFT, from structures that the learned potential PET-MAD proposed. Each semilocal functional has its own relaxations, and any other method is a single point on those of r²SCAN+rVV10. The nearest checks against measurements follow, for r²SCAN+rVV10. The polarisation by the tetragonal route, against spontaneous ones inferred from Y-doped HfO2 films: 12% off on 3 values (mark 20%). This met our marks. That polarisation, against √3 times the remanent one of (111) HfO2 films with Ce, Y or Zr: 2.1 times as large on 5 values (mark 20%); the changes are 46% off; 2 of 2 go the right way. This missed our marks. A remanent value counts only the part of a film that is polar and switches."], "agreement": {"margin": 0.3, "all methods": {"on_each_pair's_order": {"agree": 3, "disagree": 0}}}}, {"quantity": "the polarisation that reverses across the cation planes, in μC/cm²", "methods_and_checks": ["DFT, from structures that the learned potential PET-MAD proposed. Each semilocal functional has its own relaxations, and any other method is a single point on those of r²SCAN+rVV10. The nearest checks against measurements follow, for r²SCAN+rVV10. The polarisation by the tetragonal route, against spontaneous ones inferred from Y-doped HfO2 films: 12% off on 3 values (mark 20%). This met our marks. That polarisation, against √3 times the remanent one of (111) HfO2 films with Ce, Y or Zr: 2.1 times as large on 5 values (mark 20%); the changes are 46% off; 2 of 2 go the right way. This missed our marks. A remanent value counts only the part of a film that is polar and switches."]}]}